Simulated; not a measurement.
{"material": "InP/Zn₀.₁₂₅Mg₀.₈₇₅Se on InP(110)", "family": "junctions between semiconductors of different families", "design": {"substrate": "InP", "face": "110", "first": "InP", "second": "Zn0.125Mg0.875Se"}, "junction": "InP/Zn₀.₁₂₅Mg₀.₈₇₅Se on InP(110)", "substrate": "InP", "face": "110", "method": "VASP. Each layer is strained to the substrate's lattice and relaxed in r²SCAN+rVV10. Its band edges are HSE06's, plus the shift that spin–orbit coupling gives the valence edge in r²SCAN. A superlattice of the two, relaxed in r²SCAN, lines them up. An alloy's conduction edge is the centre of its lowest unfolded valley. Its valence edge comes from the centre of its cell's three top levels, split again by the standard three-band formula, with its parents' calculated splitting under this strain and the cell's own strength of spin–orbit coupling.", "check_against_measurements": {"summary": "Against 14 measured junctions between families, the barrier for holes missed by 0.38 eV on average and by up to 0.75. Ten have germanium or its tin alloy as one side, six of them from one laboratory, and all ten steps came out too large in size. Only two join a III–V to a II–VI, and both came out about 0.2 eV too small. The other two, with silicon and copper chloride, came out 0.6 eV too small, and silicon-rich layers were left out of these rules after that was seen. Ten were measured on (001), where the offset depends on the interface's make-up, and all were calculated on (110). Barriers for electrons missed by 0.34 on average, their changes were no better than predicting none, and the gaps weren't scored.", "properties": {"barrier for holes": {"bar": "missed, with values 0.38 eV off on average against a bar of 0.34, though its error in a change is 0.17 where predicting no change has 0.49", "least_change_taken_as_resolved": "0.65 eV"}}, "failed": {"barrier for electrons": "an error in a change of 0.34 eV, against a bar of 0.17 and 0.33 for predicting no change"}}, "limits": "The atoms are at rest and the interfaces abrupt. Each layer is taken as coherent and uniform, whether or not it could be grown so. This method's gaps are mostly too small, by up to about 0.3 eV in cubic III–V compounds, 0.5 in cubic II–VI ones and 0.9 in ZnO, so it can close a narrow gap that is really open. Real interfaces between families mix and dope each other, which is left out. Against the centre of the top levels in cells of 256 atoms, in r²SCAN without spin–orbit coupling, an alloy's valence edge was mostly within 0.04 eV, but up to 0.12 too low in alloys of very unlike anions, whose highest, partly localised level lay up to 0.18 above it. The small cell also mixes the valleys, so the conduction edge can lie 0.3 eV above the cell's lowest level, and is then uncertain by about 0.1.", "definition": "A barrier is the step in energy that a carrier meets in passing from the first layer into the second, as the mean of the superlattice's two interfaces. For electrons it is the second layer's conduction edge less the first's, and for holes the first layer's valence edge less the second's.", "barriers_eV": {"HSE06": {"electrons": 0.658, "holes": 1.346}, "HSE06 with spin–orbit coupling": {"electrons": 0.658, "holes": 1.256}}, "alignment_as_calculated": "of type I, with both carriers in the first layer", "first_layer": {"material": "InP", "cell": "four atoms", "unstrained_a_by_Vegards_law_A": 5.885, "mean_strain_in_plane_percent": 0.0, "strain_along_growth_axis_percent": -0.0, "mean_tensile_stress_in_plane_GPa": -0.0, "mean_bond_lengths_A": {"In–P": 2.548}, "band_gap_eV": {"HSE06": 1.411, "HSE06 with spin–orbit coupling": 1.384}, "HSE06_valleys_above_conduction_edge_eV": {"Γ": [0.0], "L": [0.81, 0.81, 0.81, 0.81], "X": [0.97, 0.97, 0.97], "Δ": [1.04, 1.04, 1.04]}, "r2SCAN_splitting_of_top_two_valence_bands_eV": 0.0, "structure_before_relaxing": {"cell_A": [[4.161, 0.0, 0.0], [0.0, 5.885, 0.0], [0.0, 0.0, 4.161]], "symbols": ["In", "P", "In", "P"], "positions_A": [[0.0, 0.0, 1.04], [0.0, 1.471, 3.121], [2.081, 2.942, 3.121], [2.081, 4.414, 1.04]]}, "structure_after_relaxing": {"cell_A": [[4.161, 0.0, 0.0], [0.0, 5.885, 0.0], [0.0, 0.0, 4.161]], "symbols": ["In", "P", "In", "P"], "positions_A": [[0.0, 0.0, 1.04], [0.0, 1.471, 3.121], [2.081, 2.942, 3.121], [2.081, 4.414, 1.04]]}}, "second_layer": {"material": "Zn0.125Mg0.875Se", "cell": "one special quasirandom structure of 32 atoms", "unstrained_a_by_Vegards_law_A": 5.898, "mean_strain_in_plane_percent": -0.22, "strain_along_growth_axis_percent": 0.2, "mean_tensile_stress_in_plane_GPa": -0.2, "mean_bond_lengths_A": {"Mg–Se": 2.563, "Zn–Se": 2.477}, "band_gap_eV": {"HSE06": 3.416, "HSE06 with spin–orbit coupling": 3.299}, "HSE06_valleys_above_conduction_edge_eV": {"Γ": [0.0], "X": [0.8, 0.79, 0.79], "Δ": [0.98, 0.97, 0.97], "L": [1.58, 1.6, 1.56, 1.58]}, "splitting_of_top_two_valence_bands_from_its_parents_under_this_strain_eV": 0.014, "small_cells_own_highest_level_above_the_valence_edge_eV": -0.0, "structure_before_relaxing": {"cell_A": [[8.323, 0.0, 0.0], [0.0, 11.77, 0.0], [0.0, 0.0, 8.352]], "symbols": ["Zn", "Se", "Mg", "Se", "Mg", "Se", "Zn", "Se", "Mg", "Se", "Mg", "Se", "Mg", "Se", "Mg", "Se", "Mg", "Se", "Mg", "Se", "Mg", "Se", "Mg", "Se", "Mg", "Se", "Mg", "Se", "Mg", "Se", "Mg", "Se"], "positions_A": [[0.0, 0.0, 1.044], [0.0, 1.471, 3.132], [2.081, 2.942, 3.132], [2.081, 4.414, 1.044], [0.0, 0.0, 5.22], [0.0, 1.471, 7.308], [2.081, 2.942, 7.308], [2.081, 4.414, 5.22], [0.0, 5.885, 1.044], [0.0, 7.356, 3.132], [2.081, 8.828, 3.132], [2.081, 10.299, 1.044], [0.0, 5.885, 5.22], [0.0, 7.356, 7.308], [2.081, 8.828, 7.308], [2.081, 10.299, 5.22], [4.161, 0.0, 1.044], [4.161, 1.471, 3.132], [6.242, 2.942, 3.132], [6.242, 4.414, 1.044], [4.161, 0.0, 5.22], [4.161, 1.471, 7.308], [6.242, 2.942, 7.308], [6.242, 4.414, 5.22], [4.161, 5.885, 1.044], [4.161, 7.356, 3.132], [6.242, 8.828, 3.132], [6.242, 10.299, 1.044], [4.161, 5.885, 5.22], [4.161, 7.356, 7.308], [6.242, 8.828, 7.308], [6.242, 10.299, 5.22]]}, "structure_after_relaxing": {"cell_A": [[8.323, 0.0, 0.0], [0.0, 11.77, 0.0], [0.0, 0.0, 8.358]], "symbols": ["Zn", "Se", "Mg", "Se", "Mg", "Se", "Zn", "Se", "Mg", "Se", "Mg", "Se", "Mg", "Se", "Mg", "Se", "Mg", "Se", "Mg", "Se", "Mg", "Se", "Mg", "Se", "Mg", "Se", "Mg", "Se", "Mg", "Se", "Mg", "Se"], "positions_A": [[0.025, 0.014, 1.045], [0.003, 1.429, 3.072], [2.077, 2.937, 3.11], [2.08, 4.356, 0.971], [0.005, 0.026, 5.226], [0.057, 1.461, 7.378], [2.061, 2.915, 7.316], [2.072, 4.337, 5.282], [0.013, 5.867, 1.03], [0.002, 7.332, 3.133], [2.069, 8.838, 3.145], [2.03, 10.342, 1.056], [0.003, 5.86, 5.232], [-0.006, 7.353, 7.31], [2.067, 8.84, 7.328], [2.081, 10.306, 5.234], [4.147, 0.033, 1.03], [4.162, 1.476, 3.13], [6.248, 2.933, 3.11], [6.243, 4.417, 1.042], [4.157, 0.028, 5.228], [4.107, 1.528, 7.309], [6.26, 2.935, 7.329], [6.248, 4.382, 5.221], [4.148, 5.867, 1.031], [4.151, 7.34, 3.137], [6.244, 8.838, 3.121], [6.302, 10.377, 1.044], [4.158, 5.86, 5.25], [4.165, 7.375, 7.324], [6.252, 8.863, 7.329], [6.241, 10.316, 5.224]]}}, "superlattice_before_relaxing": {"cell_A": [[8.323, 0.0, 0.0], [0.0, 11.77, 0.0], [0.0, 0.0, 33.361]], "symbols": ["In", "P", "In", "P", "In", "P", "In", "P", "In", "P", "In", "P", "In", "P", "In", "P", "In", "P", "In", "P", "In", "P", "In", "P", "In", "P", "In", "P", "In", "P", "In", "P", "In", "P", "In", "P", "In", "P", "In", "P", "In", "P", "In", "P", "In", "P", "In", "P", "In", "P", "In", "P", "In", "P", "In", "P", "In", "P", "In", "P", "In", "P", "In", "P", "Zn", "Se", "Mg", "Se", "Mg", "Se", "Zn", "Se", "Mg", "Se", "Mg", "Se", "Mg", "Se", "Mg", "Se", "Mg", "Se", "Mg", "Se", "Mg", "Se", "Mg", "Se", "Mg", "Se", "Mg", "Se", "Mg", "Se", "Mg", "Se", "Zn", "Se", "Mg", "Se", "Mg", "Se", "Zn", "Se", "Mg", "Se", "Mg", "Se", "Mg", "Se", "Mg", "Se", "Mg", "Se", "Mg", "Se", "Mg", "Se", "Mg", "Se", "Mg", "Se", "Mg", "Se", "Mg", "Se", "Mg", "Se"], "positions_A": [[0.0, 0.0, 1.04], [0.0, 1.471, 3.121], [2.081, 2.942, 3.121], [2.081, 4.414, 1.04], [0.0, 0.0, 5.202], [0.0, 1.471, 7.282], [2.081, 2.942, 7.282], [2.081, 4.414, 5.202], [0.0, 0.0, 9.363], [0.0, 1.471, 11.444], [2.081, 2.942, 11.444], [2.081, 4.414, 9.363], [0.0, 0.0, 13.524], [0.0, 1.471, 15.605], [2.081, 2.942, 15.605], [2.081, 4.414, 13.524], [0.0, 5.885, 1.04], [0.0, 7.356, 3.121], [2.081, 8.828, 3.121], [2.081, 10.299, 1.04], [0.0, 5.885, 5.202], [0.0, 7.356, 7.282], [2.081, 8.828, 7.282], [2.081, 10.299, 5.202], [0.0, 5.885, 9.363], [0.0, 7.356, 11.444], [2.081, 8.828, 11.444], [2.081, 10.299, 9.363], [0.0, 5.885, 13.524], [0.0, 7.356, 15.605], [2.081, 8.828, 15.605], [2.081, 10.299, 13.524], [4.161, 0.0, 1.04], [4.161, 1.471, 3.121], [6.242, 2.942, 3.121], [6.242, 4.414, 1.04], [4.161, 0.0, 5.202], [4.161, 1.471, 7.282], [6.242, 2.942, 7.282], [6.242, 4.414, 5.202], [4.161, 0.0, 9.363], [4.161, 1.471, 11.444], [6.242, 2.942, 11.444], [6.242, 4.414, 9.363], [4.161, 0.0, 13.524], [4.161, 1.471, 15.605], [6.242, 2.942, 15.605], [6.242, 4.414, 13.524], [4.161, 5.885, 1.04], [4.161, 7.356, 3.121], [6.242, 8.828, 3.121], [6.242, 10.299, 1.04], [4.161, 5.885, 5.202], [4.161, 7.356, 7.282], [6.242, 8.828, 7.282], [6.242, 10.299, 5.202], [4.161, 5.885, 9.363], [4.161, 7.356, 11.444], [6.242, 8.828, 11.444], [6.242, 10.299, 9.363], [4.161, 5.885, 13.524], [4.161, 7.356, 15.605], [6.242, 8.828, 15.605], [6.242, 10.299, 13.524], [0.025, 0.014, 17.69], [0.003, 1.429, 19.717], [2.077, 2.937, 19.756], [2.08, 4.356, 17.616], [0.005, 0.026, 21.872], [0.057, 1.461, 24.024], [2.061, 2.915, 23.961], [2.072, 4.337, 21.927], [0.013, 5.867, 17.675], [0.002, 7.332, 19.779], [2.069, 8.838, 19.791], [2.03, 10.342, 17.701], [0.003, 5.86, 21.877], [8.316, 7.353, 23.955], [2.067, 8.84, 23.973], [2.081, 10.306, 21.879], [4.147, 0.033, 17.676], [4.162, 1.476, 19.776], [6.248, 2.933, 19.756], [6.243, 4.417, 17.687], [4.157, 0.028, 21.873], [4.107, 1.528, 23.954], [6.26, 2.935, 23.974], [6.248, 4.382, 21.866], [4.148, 5.867, 17.677], [4.151, 7.34, 19.782], [6.244, 8.838, 19.766], [6.302, 10.377, 17.689], [4.158, 5.86, 21.895], [4.165, 7.375, 23.969], [6.252, 8.863, 23.974], [6.241, 10.316, 21.869], [0.025, 0.014, 26.048], [0.003, 1.429, 28.075], [2.077, 2.937, 28.113], [2.08, 4.356, 25.974], [0.005, 0.026, 30.23], [0.057, 1.461, 32.382], [2.061, 2.915, 32.319], [2.072, 4.337, 30.285], [0.013, 5.867, 26.033], [0.002, 7.332, 28.137], [2.069, 8.838, 28.148], [2.03, 10.342, 26.059], [0.003, 5.86, 30.235], [8.316, 7.353, 32.313], [2.067, 8.84, 32.331], [2.081, 10.306, 30.237], [4.147, 0.033, 26.033], [4.162, 1.476, 28.133], [6.248, 2.933, 28.113], [6.243, 4.417, 26.045], [4.157, 0.028, 30.231], [4.107, 1.528, 32.312], [6.26, 2.935, 32.332], [6.248, 4.382, 30.224], [4.148, 5.867, 26.035], [4.151, 7.34, 28.14], [6.244, 8.838, 28.124], [6.302, 10.377, 26.047], [4.158, 5.86, 30.253], [4.165, 7.375, 32.327], [6.252, 8.863, 32.332], [6.241, 10.316, 30.227]]}, "superlattice_after_relaxing": {"cell_A": [[8.323, 0.0, 0.0], [0.0, 11.77, 0.0], [0.0, 0.0, 33.361]], "symbols": ["In", "P", "In", "P", "In", "P", "In", "P", "In", "P", "In", "P", "In", "P", "In", "P", "In", "P", "In", "P", "In", "P", "In", "P", "In", "P", "In", "P", "In", "P", "In", "P", "In", "P", "In", "P", "In", "P", "In", "P", "In", "P", "In", "P", "In", "P", "In", "P", "In", "P", "In", "P", "In", "P", "In", "P", "In", "P", "In", "P", "In", "P", "In", "P", "Zn", "Se", "Mg", "Se", "Mg", "Se", "Zn", "Se", "Mg", "Se", "Mg", "Se", "Mg", "Se", "Mg", "Se", "Mg", "Se", "Mg", "Se", "Mg", "Se", "Mg", "Se", "Mg", "Se", "Mg", "Se", "Mg", "Se", "Mg", "Se", "Zn", "Se", "Mg", "Se", "Mg", "Se", "Zn", "Se", "Mg", "Se", "Mg", "Se", "Mg", "Se", "Mg", "Se", "Mg", "Se", "Mg", "Se", "Mg", "Se", "Mg", "Se", "Mg", "Se", "Mg", "Se", "Mg", "Se", "Mg", "Se"], "positions_A": [[0.007, -0.037, 1.131], [-0.003, 1.52, 3.131], [2.079, 2.986, 3.083], [2.077, 4.365, 0.937], [-0.002, 0.033, 5.206], [-0.0, 1.504, 7.289], [2.08, 2.979, 7.268], [2.08, 4.45, 5.179], [0.001, 0.038, 9.379], [0.001, 1.51, 11.467], [2.082, 2.985, 11.445], [2.081, 4.448, 9.356], [0.002, 0.044, 13.56], [0.003, 1.422, 15.707], [2.078, 2.87, 15.524], [2.079, 4.453, 13.537], [0.002, 5.811, 1.13], [0.003, 7.397, 3.111], [2.08, 8.879, 3.101], [2.079, 10.297, 0.997], [-0.0, 5.926, 5.198], [0.001, 7.393, 7.281], [2.081, 8.865, 7.282], [2.08, 10.331, 5.199], [0.001, 5.921, 9.362], [0.001, 7.387, 11.446], [2.083, 8.858, 11.441], [2.082, 10.335, 9.365], [0.002, 5.936, 13.546], [0.002, 7.356, 15.649], [2.074, 8.791, 15.505], [2.085, 10.35, 13.51], [4.15, -0.036, 1.139], [4.162, 1.522, 3.135], [6.241, 2.995, 3.111], [6.241, 4.398, 0.998], [4.162, 0.032, 5.204], [4.162, 1.507, 7.281], [6.243, 2.978, 7.282], [6.242, 4.453, 5.204], [4.162, 0.038, 9.364], [4.163, 1.512, 11.442], [6.243, 2.984, 11.447], [6.243, 4.45, 9.364], [4.163, 0.054, 13.532], [4.164, 1.456, 15.646], [6.25, 2.868, 15.515], [6.248, 4.454, 13.534], [4.155, 5.809, 1.125], [4.156, 7.395, 3.11], [6.24, 8.878, 3.078], [6.239, 10.317, 0.979], [4.161, 5.926, 5.2], [4.161, 7.393, 7.285], [6.242, 8.864, 7.276], [6.241, 10.324, 5.186], [4.162, 5.92, 9.368], [4.162, 7.379, 11.459], [6.242, 8.859, 11.44], [6.242, 10.334, 9.361], [4.163, 5.935, 13.57], [4.163, 7.375, 15.668], [6.253, 8.792, 15.511], [6.242, 10.349, 13.512], [0.011, 0.053, 17.612], [0.003, 1.378, 19.723], [2.07, 2.877, 19.813], [2.084, 4.393, 17.737], [0.015, -0.01, 21.879], [0.055, 1.443, 24.013], [2.062, 2.897, 23.983], [2.073, 4.311, 21.948], [0.003, 5.899, 17.678], [0.002, 7.308, 19.814], [2.066, 8.808, 19.781], [2.017, 10.335, 17.703], [0.006, 5.828, 21.9], [8.32, 7.33, 23.964], [2.066, 8.821, 23.965], [2.082, 10.273, 21.868], [4.165, 0.001, 17.671], [4.163, 1.428, 19.79], [6.256, 2.876, 19.775], [6.243, 4.398, 17.713], [4.148, -0.006, 21.893], [4.102, 1.496, 23.966], [6.251, 2.902, 23.971], [6.245, 4.354, 21.865], [4.162, 5.906, 17.688], [4.16, 7.334, 19.813], [6.258, 8.813, 19.795], [6.316, 10.335, 17.711], [4.152, 5.834, 21.902], [4.163, 7.353, 23.968], [6.256, 8.832, 23.97], [6.242, 10.3, 21.881], [0.021, -0.007, 26.028], [0.002, 1.392, 28.061], [2.072, 2.89, 28.117], [2.08, 4.336, 25.996], [0.015, -0.016, 30.201], [0.062, 1.51, 32.287], [2.07, 2.999, 32.392], [2.076, 4.307, 30.264], [0.01, 5.843, 26.037], [0.003, 7.31, 28.136], [2.067, 8.816, 28.118], [2.028, 10.321, 26.041], [0.01, 5.816, 30.217], [8.319, 7.332, 32.286], [2.079, 8.833, 32.335], [2.08, 10.263, 30.216], [4.148, 0.0, 26.04], [4.161, 1.436, 28.144], [6.251, 2.89, 28.102], [6.24, 4.388, 26.04], [4.144, -0.014, 30.241], [4.088, 1.518, 32.311], [6.239, 2.95, 32.329], [6.243, 4.357, 30.192], [4.149, 5.849, 26.032], [4.156, 7.334, 28.122], [6.254, 8.824, 28.113], [6.3, 10.35, 26.036], [4.148, 5.817, 30.201], [4.162, 7.328, 32.277], [6.24, 8.843, 32.324], [6.24, 10.291, 30.215]]}, "run_times": ["r²SCAN+rVV10 relaxation of a strained layer in VASP, 2 runs (4 to 32 atoms): 53 to 4,519 s each on 16 vCPUs (AMD EPYC, Intel Xeon).", "r²SCAN and HSE06 levels of a strained layer in VASP, 2 runs (4 to 32 atoms): 90 to 1,854 s each on 16 vCPUs (AMD EPYC, Intel Xeon).", "r²SCAN levels of a strained layer, without and with spin–orbit coupling, in VASP, 2 runs (4 to 32 atoms): 52 to 659 s each on 16 vCPUs (AMD EPYC, Intel Xeon).", "r²SCAN relaxation of the superlattice in VASP (128 atoms): 2,422 s on 60 vCPUs (AMD EPYC)."]}